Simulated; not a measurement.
{"material": "Sc₃In on AlGaN₂(000-1)", "family": "contacts to nitride semiconductors", "design": {"semiconductor": "AlGaN2", "face": "(000-1)", "contact": "Sc3In"}, "name": "Sc₃In on AlGaN₂(000-1)", "semiconductor": "AlGaN2", "semiconductor_face": "(000-1)", "contact": "Sc3In", "contact_structure": "relaxed from COD 2310365", "contact_space_group": "P6_3/mmc", "spin": "none, so any magnetic order is left out", "terminating_element": null, "segregated_element": null, "method": "Periodic cells of alternating semiconductor and contact, each with two interfaces and its own orientation of the contact, which takes the strain. The learned potential PET-MAD chose each cell's endings and arrangement. Our DFT code then relaxed all but the semiconductor's middle in r²SCAN (PAW, 480 eV). A barrier joins r²SCAN's Fermi level to the bulk's HSE06 band edges through the electrostatic potential in that middle, with spin–orbit coupling in the valence edge. It is the named face's, and the interface energy is the mean of that face's and the opposite one's. The interface energy is against the bulk semiconductor and the strained contact, whose strain energy is the learned potential's, at the chemical potentials given, which are in the middle of any range that is left free, and against the pure element for any added atoms. That with no reservoir has each cell at the potentials that favour it least, of those that the two crystals allow with the difference between the two mixed elements held as given. A relaxation has settled once its forces are under 0.12 eV/Å and the next step promises under 0.03 eV, or once they are under 0.35 eV/Å and two steps have gained under 0.03 eV.", "check_against_measurements": {"summary": "This method failed its comparison with measurements on such contacts. Against published electron barriers of 13 contacts on GaN and AlN, it was 1.16 eV off (root mean square), though studies of n-type and p-type layers differ by more than that among themselves. Within one study, the difference between two contacts was 1.00 eV off, which is worse than the 0.42 eV of predicting none. AlGaN₂, BN, most compounds and interface energies are unchecked. That comparison came before the search was made to favour stoichiometric faces, and a rerun of most of its cases was still worse than predicting none. The calculated gaps of GaN and AlN are 3.15 and 5.61 eV, against a measured 3.43 (Liu et al., MRS Proceedings) and 6.02 (Physical Review B 82, 075208, 2010). So these values are this method's, and aren't known to be a real contact's.", "properties": {}}, "notes": ["across this face the ordered alloy is a stack of pure planes, and each face is tried with only three of its four endings, so which parent compound's layer the contact meets, and a surplus of up to a plane, needn't be a preference", "on this polar face the barrier is rough, as the potential's slope in the semiconductor's middle is followed in a straight line to the face", "every interface is clean and at 0 K; the search lets the outer 3 to 4 Å of each crystal mix, which for a reactive metal can take up most or all of the contact, as that may be only 11 Å thick", "the search is short and can miss the lowest arrangement, and the barriers have no image lowering or band bending", "the k-mesh is shifted to leave out the zone's centre, so states at a band's very edge aren't sampled; a negative barrier means that the Fermi level lies in the band, and its size is rough", "VASP supplied the band edges' small steps from the k-mesh to the true extrema, and the spin–orbit shift", "the two mixed elements' chemical potentials differ as the energies of formation of AlN and GaN do, or as nearly as the contact allows", "in choosing the cells, any more or less N than a stoichiometric face has was priced at whichever end of the semiconductor's range of chemical potentials favours it least", "AlGaN₂ is an ordered crystal, which stands for the alloy with equal parts", "the search could add or remove outer atoms, so the element that meets the contact needn't be the one that usually ends this face"], "caution": "Some of these results are doubtful; see the notes after them.", "electron_barrier_eV": 0.35, "hole_barrier_eV": 3.83, "hse06_band_gap_eV": 4.18, "interface_energy_J_per_m2": -3.23, "interface_energy_with_no_reservoir_J_per_m2": -2.14, "values_are": "means over the cells", "cells_without_a_result": 0, "barrier_standard_error_eV": 0.27, "barrier_standard_error_is": "from the 0.27 eV by which such a contact's cells usually scatter", "chemical_potentials_against_the_elements_eV": {"Al": -2.6, "Ga": -0.65, "N": -0.65, "Sc": -0.24, "In": -0.73}, "cells": [{"contact_face": "(0001)", "contact_strains_percent": [-2.2, -2.2], "area_angstrom2": 34.3, "formula": "Al16Ga17In4N38Sc18", "electron_barrier_eV": 0.35, "hole_barrier_eV": 3.83, "interface_energy_J_per_m2": -3.23, "rough_electron_barrier_at_the_opposite_face_eV": 2.03, "k_mesh": [6, 6, 1], "largest_force_eV_per_angstrom": 0.105, "relaxation_settled": true, "thickest_mixed_layer_angstrom": 2.2, "contact_atoms": 22, "contact_atoms_over_3.6_angstrom_from_the_semiconductors": 10, "structure_from_the_learned_potential": {"lattice_angstrom": [[6.291, 0.0, 0.0], [3.145, 5.448, 0.0], [-2.879, -0.799, 36.601]], "species": ["In", "Sc", "Sc", "Sc", "N", "N", "Sc", "Sc", "Sc", "N", "N", "N", "Ga", "Ga", "Ga", "N", "N", "N", "N", "Ga", "Al", "Al", "Al", "Al", "N", "N", "N", "N", "Ga", "Ga", "Ga", "Ga", "N", "N", "N", "N", "Al", "Al", "Al", "Al", "N", "N", "N", "N", "Ga", "Ga", "Ga", "Ga", "N", "N", "N", "N", "Al", "Al", "Al", "Al", "N", "N", "N", "N", "Ga", "Ga", "Ga", "Ga", "N", "N", "N", "N", "Al", "Al", "Al", "Al", "N", "N", "N", "N", "Sc", "Sc", "Sc", "Ga", "N", "Sc", "Sc", "In", "Sc", "In", "Sc", "Sc", "Sc", "In", "Sc", "Sc", "Sc"], "cartesian_positions_angstrom": [[6.027, 2.581, -13.98], [7.579, 5.299, -13.633], [4.437, 5.3, -13.585], [2.888, 2.568, -13.461], [2.866, 0.713, -12.635], [2.844, 4.448, -12.488], [6.369, 2.116, -10.794], [3.013, 0.221, -10.637], [8.945, 4.712, -10.404], [4.758, 1.113, -9.983], [6.974, 3.823, -9.912], [1.171, 0.559, -9.897], [6.402, 3.692, -8.047], [4.693, 0.977, -8.044], [1.507, 0.853, -8.013], [3.136, 0.043, -7.334], [4.818, 2.761, -7.31], [6.215, 0.011, -7.271], [1.548, 2.65, -7.255], [3.151, 3.594, -7.424], [-0.02, 0.031, -5.352], [7.831, 2.687, -5.344], [6.289, 5.46, -5.418], [4.779, 2.716, -5.364], [4.707, 0.918, -4.818], [6.306, 3.648, -4.817], [1.566, 0.889, -4.813], [3.152, 3.62, -4.899], [4.718, 0.908, -2.846], [6.291, 3.632, -2.846], [1.573, 0.908, -2.846], [3.145, 3.632, -2.846], [0.0, 0.0, -2.178], [7.864, 2.724, -2.178], [6.291, 5.448, -2.178], [4.718, 2.724, -2.178], [0.0, 0.0, -0.286], [7.864, 2.724, -0.286], [6.291, 5.448, -0.286], [4.718, 2.724, -0.286], [4.718, 0.908, 0.286], [6.291, 3.632, 0.286], [1.573, 0.908, 0.286], [3.145, 3.632, 0.286], [4.718, 0.908, 2.252], [6.291, 3.632, 2.252], [1.573, 0.908, 2.252], [3.145, 3.632, 2.252], [0.0, 0.0, 2.919], [7.864, 2.724, 2.919], [6.291, 5.448, 2.919], [4.718, 2.724, 2.919], [0.001, 0.001, 4.804], [7.864, 2.725, 4.796], [6.292, 5.447, 4.796], [4.72, 2.725, 4.796], [4.711, 0.912, 5.393], [6.291, 3.632, 5.416], [1.58, 0.912, 5.393], [3.146, 3.624, 5.394], [1.585, 0.917, 7.327], [4.705, 0.917, 7.327], [3.145, 3.618, 7.327], [6.29, 3.634, 7.362], [3.145, 5.449, 7.938], [7.864, 2.725, 8.072], [6.29, 5.451, 8.072], [4.716, 2.725, 8.072], [0.001, 0.003, 9.76], [1.621, 2.699, 9.934], [3.146, 0.058, 9.934], [4.672, 2.7, 9.934], [1.5, 0.869, 10.558], [4.791, 0.869, 10.559], [3.145, 3.719, 10.56], [6.29, 3.634, 10.736], [7.921, 4.574, 12.208], [4.663, 4.574, 12.212], [6.292, 1.75, 12.216], [3.137, 1.788, 13.022], [9.433, 5.44, 13.473], [3.144, 3.672, 14.885], [4.762, 0.87, 14.899], [6.29, 3.618, 14.926], [1.519, 0.868, 14.903], [3.143, 1.8, 17.545], [7.849, 4.526, 17.555], [6.282, 1.817, 17.569], [4.718, 4.521, 17.559], [6.287, 3.62, 20.155], [4.727, 0.894, 20.203], [3.134, 3.6, 20.168], [1.566, 0.899, 20.199]]}, "structure_relaxed_in_r2scan": {"lattice_angstrom": [[6.291, 0.0, 0.0], [3.145, 5.448, 0.0], [-2.875, -0.751, 36.576]], "species": ["In", "Sc", "Sc", "Sc", "N", "N", "Sc", "Sc", "Sc", "N", "N", "N", "Ga", "Ga", "Ga", "N", "N", "N", "N", "Ga", "Al", "Al", "Al", "Al", "N", "N", "N", "N", "Ga", "Ga", "Ga", "Ga", "N", "N", "N", "N", "Al", "Al", "Al", "Al", "N", "N", "N", "N", "Ga", "Ga", "Ga", "Ga", "N", "N", "N", "N", "Al", "Al", "Al", "Al", "N", "N", "N", "N", "Ga", "Ga", "Ga", "Ga", "N", "N", "N", "N", "Al", "Al", "Al", "Al", "N", "N", "N", "N", "Sc", "Sc", "Sc", "Ga", "N", "Sc", "Sc", "In", "Sc", "In", "Sc", "Sc", "Sc", "In", "Sc", "Sc", "Sc"], "cartesian_positions_angstrom": [[6.022, 2.542, -13.95], [7.588, 5.256, -13.594], [4.431, 5.264, -13.547], [2.887, 2.53, -13.439], [2.874, 0.672, -12.598], [2.842, 4.405, -12.453], [6.332, 2.118, -10.785], [2.996, 0.232, -10.586], [8.936, 4.697, -10.361], [4.746, 1.109, -9.953], [6.907, 3.825, -9.906], [1.158, 0.618, -9.881], [6.396, 3.682, -8.024], [4.705, 0.977, -8.008], [1.485, 0.871, -7.984], [3.129, 0.046, -7.324], [4.812, 2.766, -7.288], [6.214, -0.01, -7.25], [1.569, 2.667, -7.246], [3.163, 3.581, -7.812], [-0.023, 0.002, -5.371], [7.857, 2.704, -5.371], [6.286, 5.46, -5.421], [4.752, 2.732, -5.388], [4.705, 0.918, -4.798], [6.305, 3.65, -4.797], [1.564, 0.892, -4.794], [3.152, 3.622, -4.812], [4.718, 0.908, -2.846], [6.291, 3.632, -2.846], [1.573, 0.908, -2.846], [3.145, 3.632, -2.846], [0.0, 0.0, -2.178], [7.864, 2.724, -2.178], [6.291, 5.448, -2.178], [4.718, 2.724, -2.178], [0.0, 0.0, -0.286], [7.864, 2.724, -0.286], [6.291, 5.448, -0.286], [4.718, 2.724, -0.286], [4.718, 0.908, 0.286], [6.291, 3.632, 0.286], [1.573, 0.908, 0.286], [3.145, 3.632, 0.286], [4.718, 0.908, 2.252], [6.291, 3.632, 2.252], [1.573, 0.908, 2.252], [3.145, 3.632, 2.252], [0.0, 0.0, 2.919], [7.864, 2.724, 2.919], [6.291, 5.448, 2.919], [4.718, 2.724, 2.919], [0.0, -0.0, 4.812], [7.863, 2.724, 4.802], [6.291, 5.447, 4.802], [4.718, 2.724, 4.802], [4.712, 0.912, 5.386], [6.291, 3.632, 5.404], [1.579, 0.912, 5.386], [3.145, 3.624, 5.386], [1.584, 0.914, 7.336], [4.707, 0.914, 7.336], [3.145, 3.619, 7.336], [6.291, 3.632, 7.363], [3.146, 5.448, 7.919], [7.863, 2.724, 8.044], [6.291, 5.447, 8.044], [4.719, 2.724, 8.044], [-0.0, -0.001, 9.768], [1.613, 2.7, 9.936], [3.146, 0.046, 9.936], [4.677, 2.7, 9.936], [1.505, 0.868, 10.494], [4.786, 0.868, 10.494], [3.145, 3.71, 10.494], [6.29, 3.631, 10.677], [7.906, 4.563, 12.235], [4.672, 4.566, 12.232], [6.292, 1.761, 12.232], [3.143, 1.813, 12.93], [9.434, 5.445, 13.485], [3.139, 3.667, 14.854], [4.747, 0.883, 14.855], [6.288, 3.628, 14.91], [1.539, 0.886, 14.858], [3.142, 1.809, 17.55], [7.827, 4.518, 17.542], [6.286, 1.842, 17.552], [4.739, 4.517, 17.551], [6.289, 3.63, 20.163], [4.717, 0.92, 20.198], [3.139, 3.605, 20.167], [1.58, 0.918, 20.204]]}}], "notes_on_the_results": {"notes": ["in cell 1 one or more of the contact's atoms have at least four N neighbours, as in their nitride, which the mixed layer's thickness can miss; the barrier is that of this reacted interface", "in cell 1 the two interfaces together hold much more N than the semiconductor's formula gives, as the search could add and remove atoms; a real contact with less N to draw on could have another barrier", "in its cell the two crystals have mixed, so the interface isn't abrupt: the barrier there is that of the mixed layer found, and not of the contact's own crystal and face, and the interface energy includes the heat of that reaction, as far as this thin cell and short search let it go", "the search could add or remove atoms at the chemical potentials given, as if from a reservoir, and the interface energy includes what that gained; had the two crystals been their only source, with pure elements left over or the alloy's proportions shifted, the same cells would give −2.14 J/m², or less if those elements reacted in turn"]}, "run_times": ["structure search with the learned potential PET-MAD, 2 runs (86 to 93 atoms): 453 to 598 s each on 16 vCPUs (AMD EPYC).", "r²SCAN relaxation in our DFT code (93 atoms): 357 s on 16 vCPUs (AMD EPYC).", "r²SCAN single point in our DFT code (93 atoms): 546 s on 16 vCPUs (Intel Xeon)."]}